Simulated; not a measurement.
{"formula": "Bi2ZnVO6", "space_group": "P4mm", "property": "refractive index and optical absorption", "method": {"name": "r²SCAN+U by independent particles, moved to HSE06's gap, without excitons, local fields, phonons or spin–orbit coupling", "program": "dft", "known_error": "We have no test on magnets, and in our tests on 54 other crystals with direct gaps over 1.2 eV, it missed the refractive index measured below the gap by 3% on average."}, "notes": ["In a magnet one shift for all transitions is crude, and those within an ion's own shell, which colour many such crystals, are missing. If p, d or f levels of Bi form a band edge, spin–orbit coupling mixes them, which can brighten a weak or forbidden transition, though not one that parity forbids.", "Spin–orbit coupling, which is left out, narrows the band gap by an estimated 0.24 eV, and may move the onsets by as much.", "HSE06 can hold up moments and open a false gap in a compound that is really a metal, as many with one d electron or a mixed valence are.", "The onsets share the error of HSE06's gap. In our tests on seven magnetic oxides of Ti or V, HSE06's gap was 0.9 to 2.2 eV wider than the measured one.", "The remaining notes are on the crystal's structure and ground state.", "With spin–orbit coupling a gap in r²SCAN+U is usually too narrow, so it needn't be nearer the real one than the gap without.", "r²SCAN+U can choose the wrong magnetic order, or give one to a crystal that really has none.", "A U can give moments to a compound with one d electron that really has none, as it does the metal SrVO₃, and VO₂, whose ions really pair."], "structure": {"cell": {"a": 5.254, "c": 4.845}, "sites": [["Bi", "2c", 0.5, 0, 0], ["Zn", "1a", 0, 0, 0.445], ["V", "1b", 0.5, 0.5, 0.4199], ["O", "1a", 0, 0, 0.8332], ["O", "1b", 0.5, 0.5, 0.768], ["O", "4d", 0.2601, 0.2601, 0.2728]], "relaxed_in": "r²SCAN+U (U = 1 eV on V)", "starting_structure": "a calculated one from the Alexandria database"}, "values": {"refractive_index_at_long_wavelengths": 2.32, "electronic_permittivity": 5.36, "refractive_index_at_589_nm": 2.41, "refractive_index_at_589_nm_by_polarisation": {"across c": 2.44, "along c": 2.35}, "birefringence_at_long_wavelengths": 0.074, "birefringence_at_589_nm": 0.096, "abbe_number": null, "onset_of_direct_absorption_at_1_per_μm_eV": 3.34, "onset_above_band_gap_eV": 0.94, "onset_of_direct_absorption_at_10_per_μm_eV": 3.9, "direct_absorption_at_589_nm_per_μm": 0, "efficiency_of_an_ideal_solar_cell_0.5_μm_thick_by_direct_absorption_percent": 2.1}, "ground_state": {"method": "r²SCAN+U", "program": "dft", "energy_above_hull_meV_per_atom": 39, "magnetic_order": "antiferromagnetic"}, "notes_on_the_results": {"notes": ["Every transition is moved up by 0.98 eV, which makes the least direct gap 2.62 eV, as in HSE06. The band gap in HSE06 is 2.40 eV, and without phonons nothing is absorbed between the two.", "The transition across r²SCAN+U's least direct gap is forbidden or nearly so: its Kane energy 2|p|²/m is under 0.01 eV. The first transition at that point whose mean Kane energy is 1 eV or more lies 1.04 eV higher.", "Direct absorption that is under 1 per μm, but can still matter in a thick piece, begins at the least direct gap of 2.62 eV.", "The polarisations' onsets lie close together: their spread, from where one reaches 1 per μm to where all do, is 0.02 eV.", "Up to 10 eV, the mean ε₂, smoothed by 0.1 eV, has a peak of 9.0 at 6.7 eV.", "The mean index rises by 0.0773 from 656 to 486 nm, for an Abbe number of 18.2, which doesn't count, since the crystal absorbs at or near those wavelengths.", "Sunlight (AM1.5G) offers 7.5 mA/cm² above the band gap of 2.40 eV, of which a film 500 nm thick on a mirror, with no reflection at its front, absorbs 1.1 by direct transitions. With only the radiative loss of a perfect absorber with that gap, a film's efficiency would be 2.1%."]}, "run_times": {"this_property": ["HSE06 single point with band energies (20 atoms, 3×3×3 k-mesh, bands at 4 k-points, spin-polarised): 51 s on 16 vCPUs (AMD EPYC).", "r²SCAN+U single point with independent-particle optics (20 atoms, 144 k-points, 72-point k-mesh for the optics, 160 bands, k·p interpolation between the k-points, spin-polarised): 48 s on 16 vCPUs (AMD EPYC).", "r²SCAN+U single point with independent-particle optics (20 atoms, 144 k-points, 1 k-point for the optics, 39 empty bands, spin-polarised): 26 s on 16 vCPUs (AMD EPYC).", "Together these used 33 vCPU-minutes."]}}